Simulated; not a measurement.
{"formula": "Be2PtBr8", "space_group": "C2/m", "property": "Bader charges", "method": {"name": "r²SCAN+rVV10, with Bader's analysis of the density", "program": "our DFT code", "known_error": "In our tests on over 100 crystals, our DFT code's and VASP's mean charges of an element differed by 0.01 e in the median, and by about 0.3 e at most, in perchlorates, where our DFT code's match a calculation with all the electrons."}, "notes": ["Sites are numbered by element in the order of the structure's list, and are given only where an element's atoms differ by 0.05 e or more.", "A Bader charge is not an oxidation state: in a salt it's usually smaller, and in an alloy it also counts how the atoms share the space.", "Our own script averages the atoms' charges, and gives any maximum of the density on a bond between two like atoms of a non-metal or metalloid to those atoms.", "The values leave out spin–orbit coupling.", "The remaining notes are on the crystal's structure and ground state.", "In our tests on compounds of Rh, Ir, Pd, Pt or Au with oxygen or a halogen, the gap in r²SCAN+rVV10 was typically 30 to 50% narrower than HSE06's, which may itself be too wide."], "values": {"mean_charges_e": {"Be": 1.68, "Pt": 0.62, "Br": -0.5}, "charges_of_unlike_sites_e": {"Br1": -0.44, "Br2": -0.72, "Br3": -0.42}, "mean_basin_volumes_Å3": {"Be": 2.1, "Pt": 16.4, "Br": 33.9}}, "structure": {"cell": {"a": 12.859, "b": 7.597, "c": 6.003, "beta": 89.34}, "sites": [["Be", "4i", 0.1678, 0, 0.4056], ["Pt", "2a", 0, 0, 0], ["Br", "4i", 0.1654, 0, 0.7748], ["Br", "4i", 0.328, 0, 0.3462], ["Br", "8j", 0.0815, 0.222, 0.2481]], "relaxed_in": "r²SCAN+rVV10", "starting_structure": "a calculated one from the Alexandria database"}, "ground_state": {"method": "r²SCAN+rVV10", "program": "our DFT code", "energy_above_hull_meV_per_atom": 24, "magnetic_order": "none"}, "run_times": {"this_property": ["Our DFT code, r²SCAN+rVV10 single point with Bader charges (11 atoms, 120 k-points): 16 s on 16 vCPUs (Intel Xeon)."]}}